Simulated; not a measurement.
{"formula": "ErMoC2", "space_group": "Pnma", "property": "electric field gradients and quadrupole couplings", "method": {"name": "r²SCAN", "program": "our DFT code", "known_error": "In our tests on 74 crystals, 83 quadrupole couplings of various elements lay typically 10% from the measured ones, and within 25% four times in five, though small ones can be far off."}, "notes": ["The gradients are for atoms at rest. Vzz is the tensor's principal value of largest size. A coupling is the size of eQVzz/h, for the isotope's tabulated quadrupole moment Q (Stone, IAEA, INDC(NDS)-0833, 2021). A site's number counts its element's sites in the structure's order.", "In our tests on five metals of lanthanides with 4f in the core, each relaxed in both codes, our DFT code's and VASP's gradients at atoms other than the lanthanide and Pt differed by up to a quarter, and small ones and their asymmetries by more.", "Any hyperfine field from the 4f moments of Er is left out.", "The remaining notes are on the crystal's structure and ground state.", "Er is calculated as trivalent, with its 4f electrons held in the core, so their moment and levels are left out. Its PAW file is pslibrary's, regenerated with an added f projector that was set by agreement with VASP."], "caution": "Some of these results are doubtful; see the notes after them.", "structure": {"cell": {"a": 5.665, "b": 3.349, "c": 10.711}, "sites": [["Er", "4c", 0.087, 0.25, 0.1376], ["Mo", "4c", 0.3994, 0.25, 0.8898], ["C", "4c", 0.1575, 0.25, 0.7529], ["C", "4c", 0.2264, 0.25, 0.4847]], "relaxed_in": "r²SCAN", "starting_structure": "a calculated one from the Materials Project"}, "values": {"sites": {"Er": {"Vzz_1e21_V_per_m2": null}, "Mo": {"Vzz_1e21_V_per_m2": 7.32, "asymmetry": 0.67, "Vzz_axis": "along b", "isotope": "95Mo", "quadrupole_coupling_size_MHz": 3.9, "highest_NQR_line_MHz": 1.09}, "C1": {"Vzz_1e21_V_per_m2": -1.77, "asymmetry": 0.19}, "C2": {"Vzz_1e21_V_per_m2": 1.15, "asymmetry": 0.26}}}, "ground_state": {"method": "r²SCAN", "program": "our DFT code", "energy_above_hull_meV_per_atom": 21, "magnetic_order_without_4f_moments": "none"}, "notes_on_the_results": {"notes": ["In 10²¹ V/m², Vzz comes out as −2.21 (asymmetry 0.53) at Er. That isn't given as a value, since the 4f electrons are frozen as a round shell, which leaves out their own gradient.", "By Löwdin's projections, Mo's d orbitals hold 4.87 electrons, and dxy + dx²−y² − (dxz + dyz)/2 − dz² is −0.03, with z along the axis of Vzz. These counts move charge from anions to cations, so they compare only between sites with like neighbours, and to about 0.03 electron. A positive imbalance makes Vzz more positive, but uneven p orbitals, which aren't counted, often outweigh it.", "At C1 and C2, a coarser mesh of k-points may change the gradient by up to a quarter, or by 0.04 × 10²¹ V/m² where it is small."]}, "run_times": {"this_property": ["Our DFT code, r²SCAN single point with electric field gradients, 2 runs (16 atoms): 10 s (462 k-points) and 16 s (896 k-points) on 16 vCPUs (AMD EPYC).", "Our DFT code, r²SCAN single point (16 atoms, 462 k-points): 15 s on 16 vCPUs (AMD EPYC).", "Together these used 11 vCPU-minutes."]}}